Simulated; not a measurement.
{"formula": "ZnCo2O4", "space_group": "Fd-3m", "property": "refractive index and optical absorption", "method": {"name": "r²SCAN+U by independent particles, moved to HSE06's gap, without excitons, local fields, phonons or spin–orbit coupling", "program": "dft", "known_error": "In our test on pyrite, in which so large a shift was set by d levels, this method put the edge of absorption over 1 eV too high."}, "notes": ["The onsets share the error of HSE06's gap. In our tests on eight compounds of Cr, Fe, Co or Ni without moments, HSE06's gap was always wider than the measured one, by 0.5 to 2.3 eV, about as much as it lay above plain r²SCAN's.", "Coordinates of k are in the reciprocal axes of the conventional cell.", "The remaining notes are on the crystal's structure and ground state.", "In a compound of low-spin Fe, Co or Ni without moments, the gap in r²SCAN+U can be too wide as well as too narrow."], "caution": "Some of these results are doubtful; see the notes after them.", "structure": {"origin_choice": 2, "cell": {"a": 8.068}, "sites": [["Zn", "8a", 0.125, 0.125, 0.125], ["Co", "16d", 0.5, 0.5, 0.5], ["O", "32e", 0.2638, 0.2638, 0.2638]], "relaxed_in": "r²SCAN+U (U = 2.3 eV on Co)", "starting_structure": "a calculated one from the Materials Project"}, "values": {"refractive_index_at_long_wavelengths": 2.29, "electronic_permittivity": 5.22, "refractive_index_at_589_nm": 2.38, "abbe_number": 19, "onset_of_direct_absorption_at_1_per_μm_eV": 4.07, "onset_above_band_gap_eV": 0.12, "onset_of_direct_absorption_at_10_per_μm_eV": 4.26, "direct_absorption_at_589_nm_per_μm": 0, "efficiency_of_an_ideal_solar_cell_0.5_μm_thick_by_direct_absorption_percent": 0.0}, "ground_state": {"method": "r²SCAN+U", "program": "dft", "energy_above_hull_meV_per_atom": 0, "magnetic_order": "none"}, "notes_on_the_results": {"notes": ["The shift to HSE06's gap, of 1.34 eV, is probably set by d or f levels. It would then be false for the other transitions, and this spectrum far from the real one.", "Every transition is moved up by 1.34 eV, which makes the least direct gap 4.04 eV, as in HSE06. The band gap in HSE06 is 3.95 eV, and without phonons nothing is absorbed between the two.", "The transition across r²SCAN+U's least direct gap, at a point near k = (0.89, 0, 0), is forbidden or nearly so: its Kane energy 2|p|²/m is under 0.01 eV. The first transition at that point whose mean Kane energy is 1 eV or more lies 1.81 eV higher.", "Up to 11 eV, the mean ε₂, smoothed by 0.1 eV, has 5 peaks, of which the lowest in energy and the most prominent are 5.7 at 4.6 eV, 9.1 at 5.4 eV, 9.2 at 7.2 eV and 4.5 at 8.5 eV.", "If this gap lies between the filled and the empty d levels of Co, HSE06 may overstate it, since in pyrite it sets such levels over 1 eV farther apart than GW does (Zhang and Jiang, 2021, Front. Chem. 9, 747972). The onsets would then be too high, and the index too low."]}, "run_times": {"this_property": ["HSE06 single point with band energies (14 atoms, 4×4×4 k-mesh, bands at 2 k-points): 16 s on 16 vCPUs (Intel Xeon).", "r²SCAN+U single point with independent-particle optics, 2 runs (14 atoms, 7×7×7 k-mesh): 8 s (1 k-point for the optics, 40 empty bands) and 2.4 min (54 empty bands, k·p interpolation between the k-points) on 4 vCPUs.", "Together these used 14 vCPU-minutes."]}}